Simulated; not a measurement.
{"formula": "SrAlON", "space_group": "Pca2_1", "property": "refractive index and optical absorption", "method": {"name": "r²SCAN by independent particles, moved to HSE06's gap, without excitons, local fields, phonons or spin–orbit coupling", "program": "dft", "known_error": "In our tests on 54 crystals with direct gaps over 1.2 eV, it missed the refractive index measured below the gap by 3% on average, while Abbe numbers were about a quarter too high, and absorption near the edge was often only half the measured."}, "notes": ["The onsets share the error of HSE06's gap. In our tests on 150 semiconductors to which it gave 1 to 4 eV, HSE06 missed the measured gap by 0.3 eV on average, and was up to about 1 eV too narrow in ionic ones.", "The remaining notes are on the crystal's structure and ground state.", "The gap in r²SCAN is typically 20 to 30% too narrow, by our tests."], "structure": {"cell": {"a": 5.831, "b": 7.338, "c": 5.32}, "sites": [["Sr", "4a", 0.0543, 0.1718, 0], ["Al", "4a", 0.086, 0.593, 0.0047], ["O", "4a", 0.0012, 0.1638, 0.4882], ["N", "4a", 0.1367, 0.5443, 0.3428]], "relaxed_in": "r²SCAN", "starting_structure": "a calculated one from the Open Quantum Materials Database"}, "values": {"refractive_index_at_long_wavelengths": 1.93, "electronic_permittivity": 3.73, "refractive_index_at_589_nm": 1.97, "refractive_index_at_589_nm_by_polarisation": {"along a": 1.95, "along b": 2.03, "along c": 1.94}, "birefringence_at_long_wavelengths": 0.073, "birefringence_at_589_nm": 0.084, "abbe_number": 30, "onset_of_direct_absorption_at_1_per_μm_eV": 4.19, "onset_above_band_gap_eV": 0.85, "onset_of_direct_absorption_at_10_per_μm_eV": 5.1, "direct_absorption_at_589_nm_per_μm": 0, "efficiency_of_an_ideal_solar_cell_0.5_μm_thick_by_direct_absorption_percent": 0.7}, "ground_state": {"method": "r²SCAN", "program": "dft", "energy_above_hull_meV_per_atom": 89, "magnetic_order": "none"}, "notes_on_the_results": {"notes": ["Every transition is moved up by 0.70 eV, which makes the least direct gap 3.34 eV, as in HSE06. That is also its band gap.", "The transition across r²SCAN's least direct gap, at Γ, is weak: its Kane energy 2|p|²/m is 0.43 eV, as a mean over polarisations (0.80 along a, 0.00 along b and 0.49 along c). That is summed over the 2 transitions within about 0.03 eV of the lowest. The first transition at that point whose mean Kane energy is 1 eV or more lies 1.51 eV higher.", "Direct absorption that is under 1 per μm, but can still matter in a thick piece, begins at the least direct gap of 3.34 eV.", "Some polarisation reaches 1 per μm at 3.65 eV, and at 4.34 eV all of them do, a spread of 0.69 eV. By axis, it is first reached at 3.65 eV along a, 4.34 eV along b and 4.17 eV along c. In between, the strongest absorption falls back to 0.94 per μm, at 4.15 eV.", "Up to 10 eV, the mean ε₂, smoothed by 0.1 eV, has a peak of 5.3 at 7.4 eV."]}, "run_times": {"this_property": ["HSE06 single point with band energies (16 atoms, 54 k-points, bands at 5 k-points): 20 s on 16 vCPUs (AMD EPYC).", "r²SCAN single point with independent-particle optics (16 atoms, 72 k-points, 36-point k-mesh for the optics, 117 bands, k·p interpolation between the k-points): 57 s on 4 vCPUs (AMD EPYC).", "r²SCAN single point with independent-particle optics (16 atoms, 72 k-points, 1 k-point for the optics, 46 empty bands): 22 s on 4 vCPUs (AMD EPYC).", "Together these used 11 vCPU-minutes."]}}